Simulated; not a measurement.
{"formula": "Na3Li3Cr2F12", "space_group": "Ia-3d", "property": "relaxed structure and formation energy", "method": {"name": "r²SCAN+U (U = 1 eV on Cr)", "program": "dft", "known_error": "On oxides and halides with a U in our tests, it missed measured formation enthalpies by 0.03 eV per atom and volumes by 1% on average. Its competing phases and elements may have used any of our builds. Put on one zero, their energies agreed within 0.13 meV per atom in nine of ten, but about one magnetic run in fifty ended in another state."}, "notes": ["A learned potential took the relaxation's first steps, and DFT finished it. No distortion of lower symmetry was looked for, except any that an order of spins or orbitals brings, so the crystal may be unstable against one.", "The hull is built from a list of measured and predicted phases of these elements, in the same method. Most of those were relaxed by a learned potential and then loosely by DFT, which in a few left the potential's cell as it was.", "The energies of the metals with a U, and of O₂, F₂ and Cl₂, each have a shift that is fitted to measured formation enthalpies.", "In our tests on fluorides of Cr and Co, the method favoured the metal's higher valence by about 0.2 eV per metal atom, which bears on the energy above the hull.", "The formation energy is relative to bcc Na, bcc Li, Cr's fitted energy and F₂'s fitted energy.", "Our list of phases has no other structure of this formula, so none was compared.", "In our tests on five chlorides and bromides, the gap in r²SCAN with a U was up to 1.5 eV too narrow. We have tested no fluoride, whose gap may be several eV too narrow.", "r²SCAN+U can choose the wrong magnetic order, or give one to a crystal that really has none."], "caution": "Some of these results are doubtful; see the notes after them.", "structure": {"cell": {"a": 12.245}, "sites": [["Na", "24c", 0.125, 0, 0.25], ["Li", "24d", 0.375, 0, 0.25], ["Cr", "16a", 0, 0, 0], ["F", "96h", 0.03, 0.0496, 0.6453]], "relaxed_in": "r²SCAN+U (U = 1 eV on Cr)", "before_relaxation": {"source": "a calculated one from the Materials Project", "space_group": "Ia-3d", "cell": {"a": 12.559}, "sites": [["Na", "24c", 0.125, 0, 0.25], ["Li", "24d", 0.375, 0, 0.25], ["Cr", "16a", 0, 0, 0], ["F", "96h", 0.029, 0.0474, 0.6452]]}}, "values": {"formation_energy_eV_per_atom": -3.133, "energy_above_hull_meV_per_atom": 0, "band_gap_eV": 4.24, "gap_is_direct": true, "least_direct_gap_eV": 4.24, "density_g_per_cm3": 3.05, "volume_Å3_per_atom": 11.47, "magnetic_order": "ferromagnetic", "kind_of_order_is_decided_in_this_method": false, "net_moment_μB_per_formula_unit": 6.0, "dimensions_of_bonding": 3, "is_polar": false, "nearest_neighbours_Å": {"Li–F": 1.84, "Cr–F": 1.92, "Na–F": 2.37}, "neighbours": {"Na": "8 F (4 at 2.37 and 4 at 2.49 Å)", "Li": "4 F at 1.84 Å [LiF₄ tetrahedron, angles 101 to 114°]", "Cr": "6 F at 1.92 Å [CrF₆ octahedron, angles 87 to 93°]", "F": "1 Li at 1.84 Å, 1 Cr at 1.92 Å and 2 Na at 2.37 and 2.49 Å"}, "shortest_distances_of_other_pairs_Å": {"Na–Li": 3.06, "Na–Cr": 3.42, "Li–Cr": 3.42, "Na–Na": 3.75, "Li–Li": 3.75}, "lowest_mixture_of_other_formulas": [{"formula": "Na2LiCrF6", "space_group": "P2_1/c", "share_of_atoms": 0.75, "formation_energy_eV_per_atom": -3.115, "structure_is_from": "Alexandria"}, {"formula": "Li3CrF6", "space_group": "C2/c", "share_of_atoms": 0.25, "formation_energy_eV_per_atom": -3.155, "structure_is_from": "the Materials Project"}], "energy_above_that_mixture_meV_per_atom": -9}, "measured": ["Measured at an unlisted temperature: a = 12.328 Å (Comptes Rendus Hebdomadaires des Seances de l'Academie des Sciences, Serie C, Sciences Chimiques 265, 1244, 1967; COD 1000211). The relaxed volume is 2.0% smaller. Only the cell is compared, since that entry's coordinates are uncertain.", "Measured: density 2.99 g/cm³ (garnet, powder, experimental density, not X-ray).", "Measured: volume 11.71 Å³/atom (diffraction)."], "notes_on_the_results": {"notes": ["The lowest orders that were compared lie within 1 meV per magnetic atom of each other, so in this method the crystal would order only below about 10 K, if at all, unless other pairs of spins couple more strongly.", "Through its 8 F, Na shares edges with 4 Na, 2 Li and 4 Cr, and corners with 4 Li. Through its 4 F, Li shares edges with 2 Na, and corners with 4 Na and 4 Cr. Through its 6 F, Cr shares edges with 6 Na, and corners with 6 Li.", "The relaxed crystal is itself among the listed phases, one from the Materials Project, and the Materials Project or the COD lists a sample in its space group.", "The magnetic order is undecided, since the lowest states are too close to rank with confidence.", "The gap depends on the order: in r²SCAN+U and on the same k-points, another state, with opposed spins and no net moment, has a gap that is 0.12 eV wider.", "Occupations of the d shells' natural orbitals, out of 1 for each spin, with U = 1 eV on Cr: Cr, majority 0.98 × 3, 0.24 × 2 and minority 0.20 × 2, 0.09, 0.08 × 2.", "The band gap is direct, at Γ. Both edges of the gap belong to the majority spin."]}, "run_times": {"relaxation_and_ground_state": ["The learned potential PET-OMat, first guess at the structure, which DFT may not use (80 atoms): 8 s on 4 vCPUs (Intel Xeon).", "r²SCAN+U single point, 19 runs (spin-polarised): from 13 s (80 atoms, 2×2×2 k-mesh, light settings) to 51 s (80 atoms, 4×4×4 k-mesh) on 16 vCPUs (AMD EPYC), summing to 7.1 min.", "r²SCAN+U relaxation (80 atoms, 3×3×3 k-mesh, spin-polarised, 6 steps): 32 s on 16 vCPUs (AMD EPYC).", "r²SCAN+U single point (80 atoms, 2×2×2 k-mesh, light settings): 42 s on 4 vCPUs (AMD EPYC).", "r²SCAN+U single point with band energies, 3 runs (80 atoms, 4×4×4 k-mesh, spin-polarised): from 26 s (bands at 2 k-points) to 41 s (bands at 8 k-points) on 16 vCPUs (AMD EPYC), summing to 1.7 min.", "Together these used 2.5 vCPU-hours."]}}